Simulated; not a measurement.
{"formula": "Cu4SnP10", "space_group": "R3m", "property": "point defect", "of": {"defect": "Sn vacancy"}, "method": {"name": "HSE06 supercell at one k-point, with the atoms held where r²SCAN left them after a search in PBEsol, and corrected for its size", "program": "VASP 6.6.1, with our DFT code for the band gap and the permittivities, and pydefect 0.10.1 for the correction", "known_error": "This sort of defect wasn't checked systematically, but donors' levels deeper than 0.1 eV were 0.3 eV from measured ones on average, and anion vacancies' 0.5 eV."}, "notes": ["Charges from +2 to −2 were calculated, in a supercell of 60 atoms whose images lie 10.3 Å apart. There, at one mean-value k-point, away from Γ, VASP relaxed eleven defect structures with PBEsol, and then, with r²SCAN, the best at each charge that the defect held. A relaxation stops, often at its first step in the second functional, once it is predicted to gain under 4 meV more in the first or 8 meV in the second, and that gain is counted. One that runs out of steps may have up to 50 meV left. The size correction (after Kumagai and Oba) uses a static permittivity of 15.1 to 16.4 by axis.", "A shallow level's depth isn't the hybrid's own, since the model takes its mass and permittivity from the study in r²SCAN."], "caution": "Some of these results are doubtful; see the notes after them.", "structure": {"cell": {"a": 7.276, "c": 17.762}, "sites": [["Cu", "3a", 0, 0, 0], ["Cu", "9b", 0.1632, 0.8368, 0.2067], ["Sn", "3a", 0, 0, 0.4279], ["P", "3a", 0, 0, 0.873], ["P", "9b", 0.1631, 0.8369, 0.832], ["P", "9b", 0.1647, 0.8353, 0.7092], ["P", "9b", 0.1713, 0.8287, 0.3326]], "relaxed_in": "r²SCAN", "starting_structure": "a calculated one from the Materials Project"}, "values": {"host_band_gap_eV": 1.04, "stable_charges": [0, -1, -2], "further_charges_may_be_stable": true, "transition_levels": [{"charges": "0/-1", "above_valence_band_eV": 0.02, "below_conduction_band_eV": 1.02, "kind": "shallow acceptor"}, {"charges": "-1/-2", "above_valence_band_eV": 0.09, "below_conduction_band_eV": 0.95, "kind": "shallow acceptor"}]}, "ground_state": {"method": "r²SCAN", "program": "our DFT code", "energy_above_hull_meV_per_atom": 0, "magnetic_order": "none"}, "notes_on_the_results": {"notes": ["VASP then ran HSE06 on two of the defect's structures and on the perfect cell, with the atoms held. Those are the states that were stable in r²SCAN or might become so, and the hybrid hasn't tested any other charge. The valence-band top is the perfect cell's highest level, moved by r²SCAN's step from its k-point to the true top, and the gap of 1.0 eV is HSE06's by our DFT code. These values leave out spin–orbit coupling, which hardly changes the ground state's gap.", "As the Fermi level rises through the gap, the defect's charge goes from 0 to −1, then −2. (0/−1) is shallow: no deeper state of its hole was found, and a hydrogen-like model with a calculated band mass of 0.43 free-electron masses binds it by roughly 0.023 eV. (−1/−2) is shallow: no deeper state of its hole was found, and a hydrogen-like model with a calculated band mass of 0.43 free-electron masses binds it by roughly 0.091 eV. No positive state was found to be stable in the gap.", "Counting from the valence-band top, the study from r²SCAN's energies, in the same gap, has (0/−1) shallow, about 0.023 eV from the valence-band top by a hydrogen-like model; (−1/−2) shallow, about 0.091 eV from the valence-band top by a hydrogen-like model.", "At a charge of −2, its 3 nearest P (at first 2.74 Å away) move about 0.05 Å inwards, and its 3 nearest Cu (at first 2.93 Å away) move about 0.35 Å outwards.", "In HSE06 some of the charge is in a band at a charge of −1, so that state is left out.", "These further numbers aren't settled. A state at a charge of −1 isn't counted, since some of the charge is in a band. If it is counted, then by HSE06's own states, at −1 and −2, (−1/−2) lies 0.35 eV above the valence-band top. The energy of so spread a hole depends on the cell. At its one k-point, the perfect crystal's highest filled level lies 0.15 eV below the valence-band top, and the hole gains up to 0.12 eV by exchange with itself.", "The study in r²SCAN has these doubts, which the hybrid hasn't tested. Two or more of the vacancy's holes can bond the anions around it in many ways, and the search began from few of those. In our tests on cations' vacancies a wider one lowered some states by over 1 eV, and changed the stable charges of 25 of 38, mostly by adding a positive one low in the gap. So at the charges that hold that many holes the energy may be too high, and a stable charge or a level may be missing or wrong.", "The remaining notes are on the crystal's structure and ground state.", "At its size, the gap in r²SCAN is typically 20 to 40% too narrow, by our tests, and can be under half the real one."]}, "run_times": {"this_property": ["Our DFT code, r²SCAN single point (15 atoms, 50 k-points): 9 s on 4 vCPUs (Intel Xeon Platinum 8488C).", "Our DFT code, HSE06 single point with band energies (15 atoms, 4×4×4 k-mesh, bands at 2 k-points): 75 s on 16 vCPUs (AMD EPYC).", "Our DFT code, r²SCAN single point with band energies (15 atoms, 4×4×4 k-mesh, bands at 4 k-points): 8 s on 4 vCPUs (AMD EPYC).", "Our DFT code, r²SCAN DFPT Γ-point phonons, permittivity and Born charges with their ground state (15 atoms, 108 k-points, 6×6×6 k-mesh for the density and further k-points of its own for the field's response): 2.6 min on 16 vCPUs (AMD EPYC).", "pydefect, finite-size charge corrections, 11 runs: 2 to 4 s each on 4 vCPUs, summing to 29 s.", "Its runs, timed or not, include those on the perfect crystal, and the semilocal search for the defect's structures."]}}